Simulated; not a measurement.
{"formula": "Tl2SnIBrCl2", "space_group": "I4mm", "property": "spin–orbit splittings at the band edges", "method": {"name": "r²SCAN with spin–orbit coupling", "program": "dft", "known_error": "In our tests on 11 semiconductors with no atom heavier than tellurium, r²SCAN's split-off energies were typically 5% under the measured ones (in Carrier and Wei, arXiv:cond-mat/0403409), while its gaps are usually too narrow, and its spin splittings have had only one test against measurement (Sakano et al., arXiv:1205.3005)."}, "notes": ["The bands, and so the gap, were made self-consistent with spin–orbit coupling, with no atom moved.", "Coordinates of k are in the reciprocal axes of the conventional cell.", "The remaining notes are on the crystal's structure and ground state.", "Without spin–orbit coupling, the gap in r²SCAN+rVV10 of a halide of Tl or Pb is typically about 10% too narrow.", "With spin–orbit coupling a gap in r²SCAN+rVV10 is usually too narrow, so it needn't be nearer the real one than the gap without."], "structure": {"cell": {"a": 5.416, "c": 17.062}, "sites": [["Tl", "2a", 0, 0, 0], ["Tl", "2a", 0, 0, 0.2687], ["Sn", "2a", 0, 0, 0.62], ["I", "2a", 0, 0, 0.806], ["Br", "2a", 0, 0, 0.4509], ["Cl", "4b", 0, 0.5, 0.1214]], "relaxed_in": "r²SCAN+rVV10", "starting_structure": "a calculated one from the Open Quantum Materials Database"}, "values": {"r²SCAN_gap_without_the_coupling_eV": 1.53, "r²SCAN_gap_with_the_coupling_eV": 1.27, "valence_top_at": "zone-boundary point k = (0.5, 0.5, 0)", "conduction_bottom_at": "near k = (0.48, 0, 0.02)", "valence_spin_splitting_meV": 0, "valence_spin_splitting_coefficient_α_eV_Å": "under 0.05", "conduction_spin_splitting_meV": 160, "conduction_spin_splitting_coefficient_α_eV_Å": 1.3}, "ground_state": {"method": "r²SCAN+rVV10", "program": "dft", "energy_above_hull_meV_per_atom": 69, "magnetic_order": "none"}, "notes_on_the_results": {"notes": ["Without the coupling, neither edge is a threefold level that lies clear of the other bands, so no split-off energy is given.", "Spins at the valence edge: the band's two branches lie within 1 meV of each other. Near the zone-boundary point k = (0.5, 0.5, 0) they have no splitting that is linear in k, or one with a coefficient under 0.05 eV Å.", "Spins at the conduction edge: the band's two branches lie 158 meV apart. The edge lies 0.178 Å⁻¹ from the zone-boundary point k = (0.5, 0, 0.5), where time reversal makes them meet, and 125 meV lower than the band there. Near that point they part by 2αk, with a linear coefficient α of 1.28 eV Å along [3 0 2], 0.51 along [0 1 0], and next to nothing at right angles to both. The spins keep mostly to one axis, along [0 1 0]. Their component along it makes up 93% of their squared length, with each direction of k weighted by its splitting squared. The points that are equivalent to it, or nearly, have other axes, and over them all the share is 46%. Rashba's pattern makes up 28% of the spins' squared length, with the same weights."]}, "run_times": {"this_property": ["r²SCAN single point, 2 runs (7 atoms): 12 s (36 k-points) and 15 s (147 k-points) on 4 vCPUs (Intel Xeon).", "r²SCAN single point with band energies, 4 runs (7 atoms, 36 k-points): from 11 s (bands at 5 k-points) to 20 s (bands at 50 k-points) on 4 vCPUs (Intel Xeon), summing to 62 s.", "r²SCAN+SOC single point with band energies (7 atoms, 36 k-points, with a search for the band edges over many further k-points): 29 s on 16 vCPUs (Intel Xeon).", "Together these used 14 vCPU-minutes."]}}